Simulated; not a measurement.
{"formula": "Zr(HPO4)2·H2O", "space_group": "P2_1/c", "property": "point defect", "of": {"defect": "Zr vacancy"}, "method": {"name": "r²SCAN+rVV10 supercell at one k-point, searched from several starting structures in PBEsol, corrected for its size, and set against HSE06's band edges", "program": "VASP 6.6.1, with our DFT code for the band edges and the permittivity, and pydefect 0.10.1 for the correction"}, "notes": ["Charges from +2 to −4 were calculated, in a supercell of 128 atoms whose images lie 10.3 Å apart. There, at one mean-value k-point, away from Γ, VASP relaxed 48 defect structures with PBEsol, and then, with r²SCAN+rVV10, the best at each charge that the defect held. A relaxation stops, often at its first step in the second functional, once it is predicted to gain under 4 meV more in the first or 8 meV in the second, and that gain is counted. One that runs out of steps may have up to 50 meV left. The size correction (after Kumagai and Oba) uses a static permittivity of 5.5 to 8.4 by axis.", "Only the nearest neighbours are listed, so longer bonds may be left out.", "The remaining notes are on the crystal's structure and ground state.", "The gap in r²SCAN+rVV10 is typically 20 to 30% too narrow, by our tests."], "caution": "Some of these results are doubtful; see the notes after them.", "structure": {"cell": {"a": 8.9, "b": 5.168, "c": 16.02, "beta": 111.43}, "sites": [["Zr", "4e", 0.24, 0.2455, 0.487], ["H", "4e", 0.1635, 0.0747, 0.2412], ["H", "4e", 0.2012, 0.6153, 0.2521], ["H", "4e", 0.3114, 0.7207, 0.831], ["H", "4e", 0.4251, 0.7374, 0.7307], ["P", "4e", -0.0044, 0.7452, 0.3827], ["P", "4e", 0.4718, 0.7393, 0.6067], ["O", "4e", 0.0504, 0.0251, 0.4017], ["O", "4e", 0.1025, 0.238, 0.2211], ["O", "4e", 0.1149, 0.1637, 0.0686], ["O", "4e", 0.1405, 0.5631, 0.406], ["O", "4e", 0.2642, 0.7258, 0.766], ["O", "4e", 0.3274, 0.5835, 0.0625], ["O", "4e", 0.3785, 0.1633, 0.4091], ["O", "4e", 0.4324, 0.038, 0.0723], ["O", "4e", 0.482, 0.2466, 0.7896]], "relaxed_in": "r²SCAN+rVV10", "starting_structure": "a calculated one from the Materials Project"}, "values": {"stable_charges": null, "transition_levels": null, "formation_energy_with_fermi_level_at_valence_band_top_eV": null, "formation_energy_with_fermi_level_in_mid_gap_eV": null}, "ground_state": {"method": "r²SCAN+rVV10", "program": "our DFT code", "energy_above_hull_meV_per_atom": 0, "magnetic_order": "none"}, "notes_on_the_results": {"notes": ["The perfect crystal gains by a distortion that a defect or a carrier set off in another calculation, so it is probably unstable at 0 K, and these numbers are for the undistorted form.", "The band edges are HSE06's, by our DFT code, 6.8 eV apart. Aligned by the mean electrostatic potential, HSE06's valence-band top lies 0.84 eV below r²SCAN+rVV10's, and its conduction-band bottom 0.43 eV above r²SCAN+rVV10's, whose gap is 5.56 eV with the supercell's settings. Unless it is said below, a deep level stays put while those edges move, so its depth changes by that edge's shift.", "The defect's levels aren't settled, since at a charge of −1 and −4 a run didn't finish or didn't settle, and at a charge of +2, 0 and −2 the whole cell rearranged.", "The study goes on without counting those runs of the defect, so none of the numbers below is settled. That leaves no calculated state at a charge of −1 and −4, though one there may be stable. It may lie far lower, so any formation energy below may be far too high, and any charge beyond those that were calculated is a guess. As the Fermi level rises through the gap, the defect's charge goes from +1 to 0, then −2. (+1/0) lies 1.33 eV above the valence-band top and 5.50 eV below the conduction-band bottom. (0/−2) isn't settled: at a charge of −1, a state that holds its hole may be missing. Whatever that state's energy, the charges 0 and −2 cross 2.12 eV above the valence-band top and 4.71 eV below the conduction-band bottom. The charge of 0 may not be stable at all, since the state at a charge of −1 may lie lower.", "At a charge of −2, one O atom nearby moves 1.3 Å, and then has 1 O at 1.51 Å and 1 P at 1.64 Å, while 2 other O atoms move 0.7 to 1.1 Å. At a charge of 0, one O atom nearby moves 2.4 Å, into the empty site, and then has 2 O at 1.46 Å, while one other O atom moves 1.3 Å away from the site. At a charge of +1, with one unpaired electron and 58% of the atoms' spin on one O, one O atom nearby moves 2.5 Å, into the empty site, and then has 2 O at 1.46 Å, while one other O atom moves 1.4 Å away from the site.", "Formation energy, not settled: 6.61 eV with the Fermi level in mid-gap (7.87 eV at the valence-band top and −0.23 eV at the conduction-band bottom), under the conditions of growth that favour the defect most, with a chemical potential, counted from the element at 0 K, of −10.27 eV for Zr, in equilibrium with O₂ gas at 1000 K and 1 bar, solid ZrP₂O₇ (structure by analogy) and solid (H₃PO₄)₂·H₂O from the Materials Project. Under the conditions that favour it least, it costs 2.28 eV more. Where the energy is below zero, the defect would form until it had moved the Fermi level.", "At a charge of +1 the defect can capture an electron from the conduction-band bottom, which frees 5.50 eV. Its luminescence isn't settled, since its levels aren't, so these numbers are only for information. The atoms then move, by 2.3 amu^½ Å in mass-weighted distance, and give 1.08 eV to phonons, so the emission peaks at 4.42 eV. Of that relaxation, 0.34 eV is the correction for the cell's size, mostly for the ions' polarisation beyond it. The motion and its forces are only those within the cell. By the forces that set off that motion, the phonons' mean energy is 111 meV, and so the Huang–Rhys factor is 9.8. That makes the band 0.82 eV wide at half its height in the cold, and 0.83 eV at 300 K. The two states' parabolas cross 4.5 eV up, which is the classical barrier to capture without light. Any error in HSE06's gap passes into these energies.", "At a charge of +2, 0, −1, −2 and −4 at least one starting structure didn't settle, or rearranged the whole cell, and is left out. At a charge of −2 or above, the vacancy's holes can bond the anions around it in many ways. So further starting structures brought those anions together, or moved one towards the empty site. The most promising new structures, if any, were also relaxed in r²SCAN+rVV10, and count where it finds them clearly lower. A still lower one isn't ruled out. Not every starting structure settled in the search for a distortion that traps a hole at a charge of −2, so a lower state at a charge of −1 may have been missed.", "These further numbers aren't settled. States at a charge of +2, 0 and −2 aren't counted, since the whole cell rearranged. If they are counted, then by r²SCAN+rVV10's own states, at +2, +1, 0 and −2, (+2/0) lies 1.55 eV above the valence-band top, and (0/−2) lies 2.30 eV above the valence-band top. The formation energy in mid-gap is then 4.49 eV, under the conditions of growth that favour the defect most. At a charge of −1 the search for a trapped hole found one that is bound by 3.31 eV, but without the hole that structure didn't settle. The distortion that traps the hole costs 1.44 eV, so that its light would peak at 2.09 eV. With a calculated band mass of 7 free-electron masses, a hydrogen-like model would bind the hole at a charge of −1 by roughly 7.4 eV, though it doesn't hold for so tight an orbit.", "The remaining notes are on the crystal's structure and ground state.", "Learned potentials relaxed some other structures of this formula and put them higher, and DFT didn't calculate them, so one may still be lower."], "on_the_method": {"known_error": "This sort of defect wasn't checked systematically, but donors' levels deeper than 0.1 eV were 0.4 eV from measured ones on average, and anion vacancies' 0.6 eV; formation energies were 0.5 eV off for Schottky and Frenkel pairs, nearly all in halides, and a like calculation of neutral oxygen vacancies was 0.8 eV off."}}, "run_times": {"this_property": ["Our DFT code, r²SCAN single point, 2 runs (64 atoms): 8 s (18 k-points) and 14 s (60 k-points) on 16 vCPUs (AMD EPYC).", "Our DFT code, r²SCAN single point with band energies, 3 runs (64 atoms): from 18 s (32 k-points, bands at 4 k-points) to 28 s (18 k-points, bands at 43 k-points) on 16 vCPUs, summing to 67 s.", "Our DFT code, HSE06 single point with band energies (64 atoms, 8 k-points, bands at 1 k-point): 7.8 min on 16 vCPUs (Intel Xeon).", "Our DFT code, r²SCAN DFPT Γ-point phonons, permittivity and Born charges with their ground state (64 atoms, 18 k-points, further k-points of its own for the field's response): 2.4 min on 16 vCPUs (AMD EPYC).", "pydefect, finite-size charge corrections, 40 runs: 2 to 5 s each on 4 vCPUs, summing to 93 s.", "Its runs, timed or not, include those on the perfect crystal, and any on an element, but not those behind its hull of competing phases."]}}